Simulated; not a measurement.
{"formula": "SnSb4O12", "space_group": "I4/mmm", "property": "relaxed structure and formation energy", "method": {"name": "r²SCAN", "program": "our DFT code", "known_error": "On oxides and halides in our tests, it missed measured formation enthalpies by 0.07 eV per atom and volumes by 1% on average. Its competing phases and elements may have used one too. Put on one zero, their energies agreed within 0.13 meV per atom in nine of ten, but about one magnetic run in fifty ended in another state."}, "notes": ["A learned potential took the relaxation's first steps, and DFT finished it. No distortion of lower symmetry was looked for, except any that an order of spins or orbitals brings, so the crystal may be unstable against one.", "The values with spin–orbit coupling rest on a further run, with no atom moved. All the others leave it out. In our tests on six compounds, our DFT code and VASP differed by 0.01 eV per atom on average in the coupling's effect on the formation energy.", "The hull is built from a list of measured and predicted phases of these elements, in the same method. Most of those were relaxed by a learned potential and then loosely by DFT, which in a few left the potential's cell as it was.", "A label such as O1 counts that element's sites, in the structure's order.", "Our list of phases has no other structure of this formula, so none was compared.", "The gap of an oxide of Zn, Cd, In or tetravalent Sn in r²SCAN is often half the real one."], "structure": {"cell": {"a": 7.697, "c": 7.314}, "sites": [["Sn", "2a", 0, 0, 0], ["Sb", "8f", 0.25, 0.25, 0.25], ["O", "8h", 0.3061, 0.3061, 0], ["O", "16n", 0, 0.2349, 0.1779]], "relaxed_in": "r²SCAN", "before_relaxation": {"source": "a calculated one from the Alexandria database", "space_group": "I4/mmm", "cell": {"a": 7.808, "c": 7.416}, "sites": [["Sn", "2a", 0, 0, 0], ["Sb", "8f", 0.25, 0.25, 0.25], ["O", "8h", 0.3077, 0.3077, 0], ["O", "16n", 0, 0.2353, 0.177]]}}, "values": {"formation_energy_eV_per_atom": -1.399, "energy_above_hull_meV_per_atom": 96, "cohesive_energy_eV_per_atom": 4.2, "band_gap_eV": 1.55, "gap_is_direct": false, "least_direct_gap_eV": 1.65, "density_g_per_cm3": 6.11, "volume_Å3_per_atom": 12.75, "magnetic_order": "none", "formation_energy_with_spin_orbit_eV_per_atom": -1.388, "band_gap_with_spin_orbit_eV": 1.55, "least_direct_gap_with_spin_orbit_eV": 1.66, "dimensions_of_bonding": 3, "is_polar": false, "nearest_neighbours_Å": {"Sb–O": 1.93, "Sn–O": 2.23}, "neighbours": {"Sn": "8 O at 2.23 Å [SnO₈ cube]", "Sb": "6 O (2 at 1.93 and 4 at 2.00 Å) [SbO₆ octahedron, angles 80 to 100°]", "O1": "2 Sb at 1.93 Å (143° apart)", "O2": "2 Sb at 2.00 Å (149° apart) and 1 Sn at 2.23 Å"}, "shortest_distances_of_other_pairs_Å": {"Sn–Sb": 3.28, "Sb–Sb": 3.66}, "lowest_mixture_of_other_formulas": [{"formula": "Sb2O5", "space_group": "C2/c", "share_of_atoms": 0.824, "formation_energy_eV_per_atom": -1.415}, {"formula": "SnO2", "space_group": "P4_2/mnm", "share_of_atoms": 0.176, "formation_energy_eV_per_atom": -1.869, "structure_is_from": "the Materials Project"}], "energy_above_that_mixture_meV_per_atom": 96}, "notes_on_the_results": {"notes": ["Through its 8 O, Sn shares edges with 8 Sb. Through its 6 O, Sb shares edges with 2 Sn, and corners with 6 Sb (Sb–O–Sb 143 to 149°).", "The formation energy is relative to grey Sn, rhombohedral Sb and O₂ molecules.", "No moments survive from a start with parallel spins.", "The band gap is indirect, from a point near k = (0, 0, 0.33) to Γ. At their nearest, the two edges' k-points lie 0.29 Å⁻¹ apart. The least direct gap lies at Γ. Here k is in the reciprocal axes of the conventional cell."]}, "run_times": {"relaxation_and_ground_state": ["The learned potential PET-MAD, first guess at the structure, which DFT may not use (17 atoms): 8 s on 4 vCPUs (Intel Xeon).", "Our DFT code, r²SCAN single point, 3 runs (17 atoms): from 7 s (45 k-points, spin-polarised) to 13 s (192 k-points) on 4 vCPUs (AMD EPYC), summing to 27 s.", "Our DFT code, r²SCAN relaxation (17 atoms, 45 k-points, 5 steps): 10 s on 4 vCPUs (AMD EPYC).", "Our DFT code, r²SCAN single point with band energies, 2 runs (17 atoms, 45 k-points): 11 s (bands at 37 k-points) and 11 s (bands at 24 k-points) on 4 vCPUs (AMD EPYC).", "Our DFT code, r²SCAN+SOC single point with band energies (17 atoms, 3×3×3 k-mesh, bands at 9 k-points): 10 s on 16 vCPUs (AMD EPYC).", "Together these used 7.1 vCPU-minutes."]}}